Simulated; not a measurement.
{"formula": "Ti2Bi3Sb", "space_group": "Fmm2", "property": "plasma frequency and Fermi velocity", "method": {"name": "r²SCAN", "program": "The DFT code and BoltzTraP2 26.3.1", "known_error": "In our tests on 28 metals, its plasma frequencies missed the measured ones by 13% in the median and were mostly too high, most of all in the magnets Fe and FeSn, at 1.7 and 2.6 times the measured."}, "notes": ["BoltzTraP2 interpolated the bands from 317 irreducible k-points. The sums over the Fermi surface are at 300 K, without spin–orbit coupling. The plasma frequency is Drude's, unscreened. All electrons are taken to have one mean free path λ, which isn't calculated. Correlations that make electrons heavier are left out.", "These are the figures of the magnetic order that is given, and can change much with that order."], "caution": "The crystal's structure or ground state is in some doubt; see the notes after the results.", "structure": {"cell": {"a": 5.889, "b": 9.772, "c": 9.893}, "sites": [["Ti", "8b", 0.25, 0.25, 0], ["Bi", "4a", 0, 0, 0.0991], ["Bi", "8c", 0, 0.157, 0.7506], ["Sb", "4a", 0, 0, 0.4092]], "relaxed_in": "r²SCAN", "starting_structure": "a calculated one from the Open Quantum Materials Database"}, "values": {"plasma_frequency_eV": 2.17, "rms_fermi_velocity_1e5_m_per_s": 3.92, "resistivity_times_mean_free_path_1e-16_ohm_m2": 43.7, "lowest_plasma_frequency_eV": 2.02, "highest_plasma_frequency_eV": 2.39, "resistivity_times_mean_free_path_along_best_axis_1e-16_ohm_m2": 37.2, "resistivity_times_mean_free_path_along_worst_axis_1e-16_ohm_m2": 49.2}, "ground_state": {"method": "r²SCAN", "program": "dft", "energy_above_hull_meV_per_atom": 59, "magnetic_order": "antiferromagnetic"}, "notes_on_the_results": {"notes": ["The plasma frequency is 2.39 eV along a, 2.08 along b and 2.02 along c, with a root mean square of 2.17. On their own k-mesh, these sums have 0.28 states per eV and atom at the Fermi level.", "The resistivity times λ is 37.2 × 10⁻¹⁶ Ω m² along a, 46.5 along b and 49.2 along c, with a harmonic mean of 43.7.", "The remaining notes are on the crystal's structure and ground state.", "Only some starts reach its moments, and DFT often gives such a metal moments that the real one lacks, so this one's may not be real."]}, "run_times": {"this_property": ["r²SCAN single point with band energies, 5 runs (12 atoms, 336 k-points, spin-polarised): from 65 s (bands at 54 k-points) to 3.3 min (bands at 317 k-points) on 16 vCPUs (Intel Xeon), summing to 11 min.", "BoltzTraP2, band interpolation and Boltzmann transport, 3 runs (12 atoms): from 3 s (14 bands, 54 irreducible k-points) to 5 s (18 bands, 317 irreducible k-points) on 4 vCPUs (Intel Xeon), summing to 12 s.", "Together these used 3.0 vCPU-hours."]}}